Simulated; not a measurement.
{"property": "core-level binding energies and their shifts (XPS)", "surface": "bare GaN(10-10)", "species": "GaMe3 (trimethylgallium), adsorbed whole. Its Ga is bonded to 1 N of the surface.", "structure_from": "r²SCAN+rVV10 in our DFT code relaxed it, after a search with a learned potential. It's the lowest structure found in which the adsorbate stays whole, but the search also met a lower product of a reaction. In that functional it lies at -1.68 eV from the clean slab and the free adsorbate.", "series": ["Core levels after adsorption of the compounds MMe3 on bare GaN(10-10), changing the central atom M", "Core levels after adsorption of GaMe3 on the bare nonpolar faces of hexagonal semiconductors, changing the compound", "Core levels after adsorption of GaMe3 on GaN(10-10), changing how the surface is ended"], "slab": "The slab was cut from the bulk crystal, with 4 bilayers and a bare, relaxed back. The lowest 2 are held. Here its cell has 49 Ga, 48 N, 3 C and 9 H in all, on 0.99 nm², which makes 1.01 of the added species per nm².", "definition": "A binding energy is the energy that takes one electron out of that atom's core shell, with the other electrons relaxed and the nuclei held, as in the main line of an X-ray photoelectron spectrum (XPS). It counts from the clean face's vacuum level, with the substrate's own lines held where they are on the clean face, as spectra are aligned in practice. A measured spectrum counts from the sample's Fermi level, and so lies several eV lower, so it's the distances between the lines here, the substrate's included, that compare with one. A shift is this line less the other, so that a positive one is a higher binding energy. Its initial-state part is the change in the depth of the shell's Kohn–Sham level without a hole, and its final-state part is the rest, which is negative where the hole is better screened. Satellites, multiplets and vibrations are left out.", "method": "Plane-wave PAW DFT in VASP 6.6.1, in r²SCAN, HSE06 and PBEsol, all on that one structure, with a cutoff of 450 eV, real-space projectors, Gaussian smearing of 0.05 eV, the Γ point, and the Coulomb kernel cut off across the vacuum. The PAW files are Ga_d, N_GW, C and H. Each energy is the difference of two self-consistent total energies, with and without the hole (ΔSCF). The hole is spherical and has no spin, and the rest of the core is frozen. The runs have no spin. The electron leaves the slab. Our own classical correction turns the thin slab, with a hole in every cell, into a thick solid with one hole. It treats the hole as a charge in a layered dielectric (after Komsa and Pasquarello, Phys. Rev. Lett. 110, 095505, 2013), whose permittivity is the slab's own answer to a field in r²SCAN. With a hole the bands' fillings are held, with few or no empty bands, so VASP's warnings of too few bands and of their order are expected. The energy is minimised until a step gains under 3 meV, or for at most 16 steps (twice, if those still gain over 30), in PBEsol from the ground state's orbitals, and then in each other functional from the last one's. That aims at the state which grows out of the ground state, though where the hole pulls an empty level down, electrons can drift into it. Charges are Bader's, from critic2, and count the hole's own. They're only a rough guide to a shift, since a hole makes its atom's basin swell, and the border between two atoms of one element moves easily. So a species' gain of Bader electrons overstates what the hole draws from the slab, most of all where its atom is bonded to the surface. A bond here is a distance within about 0.4 Å of the sum of two covalent radii.", "scale": "The calculation gives only differences, so each functional is made to match one measured line of each element, which no shift depends on: Ga 2p3/2 at 1116.4 eV from the Fermi level in gallium (as given by the X-Ray Data Booklet), with HSE06 made to match r²SCAN on GaMe3 gas instead; C 1s at 290.84 eV in CH4 gas (as given by Wang and Chong, 2025); N 1s at 405.52 eV in NH3 gas (as given by Jana and Herbert, 2023). ", "known_errors": "Our lab check was on OH, water and small molecules on oxides, half of them on TiO₂. r²SCAN missed 14 measured shifts between two lines of one element in one sample by 0.30 eV on average, or 11% of their mean size (HSE06 by 0.31 eV and PBEsol by 0.29 eV), and by 1.1 at most, and had the right sign in 14 of the 14 of 0.2 eV or more. It missed 4 distances between lines of unlike elements by 0.34 eV on average, or 0.16% (HSE06 by 0.26 eV and PBEsol by 0.53 eV), and by 0.5 at most. That met our own marks. It had no case like this one, with such a species on this sort of substrate, so these values' errors may be larger. The scale of Ga is set in a metallic crystal, and carries over to other materials less well. On such scales r²SCAN's binding energies of gases were off from measurements by -0.1 to +0.1 eV for Sn, -1.2 to -0.3 eV for Ti, -1.1 to -0.3 eV for Cr, +0.3 to +0.4 eV for Fe and +0.2 to +0.9 eV for Co (at most 0.3%), and no other element was tested. A distance between such a line and another element's has that error too, and shifts between like compounds should be surer. On the molecules by which we chose the PAW files, r²SCAN's shifts differed on average from those of all-electron PySCF, whose whole core relaxes, by 0.04 eV for Ga (2%; 4 molecules; 0.29 eV in the final-state part alone), 0.05 eV for C (1%; 10 molecules; 0.03 eV in the final-state part alone) and 0.04 eV for N (1%; 8 molecules; 0.02 eV in the final-state part alone). In tests on a few insulators and semiconductors, a line moved by 0.03 eV on average and 0.16 at most with the holes twice as far apart, at the same coverage (21 holes, in PBEsol); by 0.03 eV on average and 0.10 at most with a thicker slab (9 holes, in PBEsol); by 0.01 eV on average and 0.08 at most with a finer k-mesh (15 holes, in PBEsol); by 0.03 eV on average and 0.13 at most with a cutoff of 600 eV and exact projectors (9 holes, in r²SCAN). Between our thin slabs of one compound, the distance of the substrate's own lines from each other varies by up to about 0.4 eV (0.7 in SrTiO₃). No shift of a surface species from a free molecule was checked against measurements, and such a one also has the error of the face's vacuum level. The lines are for this coverage, and include the field of the species in the other cells. In three PBEsol tests outside metals, a quarter of the coverage moved a line by 0.14 to 0.37 eV, or 14 to 27% of the species' change to the vacuum level. A line also depends on its structure: bonds 0.02 Å shorter moved one molecule's Hf 4f by 0.22 eV.", "substrate": {"about": "Its own lines are of a hole on one atom near the clean slab's middle, which is only 5 Å under its outermost atoms, moved by their initial-state shifts to the mean of that element's atoms there.", "binding_energy_eV": {"Ga 2p3/2": {"r²SCAN": 1121.56, "HSE06": 1121.52, "PBEsol": 1121.49}, "N 1s": {"r²SCAN": 401.79, "HSE06": 401.79, "PBEsol": 402.08}}, "electronic_permittivity_in_the_slab's_middle_in_r²SCAN": 6.0, "change_of_the_vacuum_level_from_the_clean_face's_in_r²SCAN_eV": 0.17}, "lines": [{"line": "Ga 2p3/2", "atom": "Ga1", "which_is": "Ga in GaMe3, bonded to 3 C, and to N of the surface", "atoms_like_it_with_itself": 1, "bond_lengths_ang": {"C": [1.98, 2.03, 2.03], "surface N": [2.09]}, "height_over_the_clean_face's_outermost_heavy_atom_ang": 2.0, "binding_energy_eV": {"r²SCAN": 1120.89, "HSE06": 1120.85, "PBEsol": 1120.81}, "shifts": [{"from": "the substrate's own line", "eV": {"r²SCAN": -0.67, "HSE06": -0.67, "PBEsol": -0.68}, "initial-state_part_in_r²SCAN_eV": -0.8, "final-state_part_in_r²SCAN_eV": 0.13}, {"from": "free GaMe3's Ga bonded to 3 C", "eV": {"r²SCAN": -2.26, "HSE06": -2.31, "PBEsol": -2.26}, "initial-state_part_in_r²SCAN_eV": -0.58, "final-state_part_in_r²SCAN_eV": -1.68}], "in_r²SCAN": {"bader_charge_without_and_with_the_hole_e": [1.32, 1.58], "species'_gain_of_bader_electrons_with_the_hole": 0.24, "correction_for_the_hole's_images_already_included_eV": 3.51}}, {"line": "C 1s", "atom": "C2", "which_is": "C in GaMe3, bonded to 3 H and Ga", "atoms_like_it_with_itself": 3, "bond_lengths_ang": {"H": [1.1, 1.1, 1.1], "Ga": [2.03]}, "height_over_the_clean_face's_outermost_heavy_atom_ang": 2.2, "binding_energy_eV": {"r²SCAN": 287.98, "HSE06": 287.98, "PBEsol": 288.06}, "shifts": [{"from": "free GaMe3's C bonded to 3 H and Ga", "eV": {"r²SCAN": -1.59, "HSE06": -1.62, "PBEsol": -1.62}, "initial-state_part_in_r²SCAN_eV": 0.13, "final-state_part_in_r²SCAN_eV": -1.72}], "in_r²SCAN": {"bader_charge_without_and_with_the_hole_e": [-0.45, -1.24], "species'_gain_of_bader_electrons_with_the_hole": 0.17, "range_of_the_like_atoms'_initial-state_shifts_from_this_one_eV": [-0.11, 0.0], "correction_for_the_hole's_images_already_included_eV": 3.54}}, {"line": "N 1s", "atom": "N3", "which_is": "surface N bonded to 3 Ga, and to Ga of the species", "atoms_like_it_with_itself": 1, "bond_lengths_ang": {"Ga": [1.86, 1.93, 1.93], "species Ga": [2.09]}, "height_over_the_clean_face's_outermost_heavy_atom_ang": 0.0, "binding_energy_eV": {"r²SCAN": 401.62, "HSE06": 401.63, "PBEsol": 401.9}, "shifts": [{"from": "the substrate's own line", "eV": {"r²SCAN": -0.17, "HSE06": -0.16, "PBEsol": -0.18}, "initial-state_part_in_r²SCAN_eV": -0.25, "final-state_part_in_r²SCAN_eV": 0.08}], "in_r²SCAN": {"bader_charge_without_and_with_the_hole_e": [-1.57, -1.33], "correction_for_the_hole's_images_already_included_eV": 3.19}}], "agreement_of_the_functionals": {"shifts_whose_sign_they_agree_on": 4, "shifts_whose_sign_they_disagree_on": 0, "their_mean_span": "0.03 eV, or 2% of the shifts' mean size"}, "clean_face's_top_atoms'_binding_energies_in_r²SCAN_eV": ["N bonded to 3 Ga, 0.0 Å deep: 400.98", "Ga bonded to 3 N, 0.3 Å deep: 1122.21", "Ga bonded to 4 N, 0.8 Å deep: 1121.22", "N bonded to 4 Ga, 0.9 Å deep: 402.21"], "structure": {"about": "In Å, with z along the outward normal. The atoms with lines are numbered, and the rest of the species and the slab's nearest atoms follow.", "cell_ang": [[10.845, 0.0, 0.0], [-4.937, 9.095, 0.0], [0.0, 0.0, 24.0]], "atoms": ["Ga1 0.00 0.00 0.00", "C2 0.88 1.81 0.24", "N3 0.37 -0.69 -1.94", "C 0.83 -1.54 0.93", "H 0.81 -1.50 2.02", "H 1.89 -1.61 0.64", "H 0.32 -2.46 0.64", "C -2.00 0.25 0.23", "H -2.57 -0.53 -0.29", "H -2.37 1.25 -0.01", "H -2.20 0.12 1.30", "H 1.10 1.91 1.30", "H 1.84 1.86 -0.29", "H 0.24 2.67 -0.01", "Ga 1.25 -2.31 -2.17", "Ga -1.32 -0.95 -2.82", "Ga 1.52 0.59 -2.82", "N 3.20 0.76 -2.00", "N -2.38 -2.27 -2.00", "Ga -7.11 -6.89 -2.18", "Ga 6.87 0.71 -2.16", "Ga -4.34 -5.37 -2.16", "N 8.63 0.76 -2.89", "N -5.34 -6.82 -2.89", "N -0.99 -1.49 -4.70", "N 1.79 0.01 -4.70", "N 0.26 -3.77 -2.83", "N 3.02 -2.28 -2.83", "N -7.97 -5.30 -1.96", "N -5.19 -3.78 -1.96", "N 5.99 2.29 -1.96", "Ga -4.09 -2.48 -2.76", "Ga 4.31 2.07 -2.76", "N 5.85 -0.76 -2.84", "N -2.55 -5.32 -2.84"]}, "run_times": ["the ground state of a slab in VASP, in PBEsol and then r²SCAN and then HSE06, with its answer to a field (109 atoms): 1,453 s on 16 vCPUs (Intel Xeon).", "a core hole of a slab in VASP, in PBEsol and then r²SCAN and then HSE06, 3 runs (109 atoms): 1,046 to 1,204 s each on 16 vCPUs (AMD EPYC, Intel Xeon)."]}